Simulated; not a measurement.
{"formula": "YSbO2S", "space_group": "P2_1/m", "property": "band gap", "method": {"name": "HSE06, without phonons or spin–orbit coupling, but for the values that name the coupling", "program": "dft", "known_error": "In our tests on 150 semiconductors to which it gave 1 to 4 eV, HSE06 missed the measured gap by 0.3 eV on average, and was up to about 1 eV too narrow in ionic ones."}, "notes": ["HSE06's band edges were sought on its k-mesh, at points where the ground state's bands lie at or near their edges, and where its own levels pointed to a narrower gap. So a place that symmetry doesn't fix is usually taken from those bands, and is only rough.", "The change that spin–orbit coupling makes to the gap is from HSE06 made self-consistent with it.", "Coordinates of k are in the reciprocal axes of the conventional cell."], "values": {"band_gap_eV": 2.82, "gap_type": "indirect", "valence_top_at": "zone-boundary point k = (0, 0, 0.5)", "conduction_bottom_at": "near k = (0.5, 0.38, −0.5)", "least_direct_gap_eV": 3.47, "least_direct_gap_at": "zone-boundary point k = (0, 0, 0.5)", "band_gap_with_spin_orbit_eV": 2.8, "least_direct_gap_with_spin_orbit_eV": 3.44}, "structure": {"cell": {"a": 6.267, "b": 3.899, "c": 7.572, "beta": 105.17}, "sites": [["Y", "2e", 0.2056, 0.25, 0.4314], ["Sb", "2e", 0.1805, 0.25, 0.9067], ["O", "2e", 0.9865, 0.25, 0.6451], ["O", "2e", 0.9877, 0.25, 0.1068], ["S", "2e", 0.5721, 0.25, 0.3129]], "relaxed_in": "r²SCAN", "starting_structure": "a calculated one from the Alexandria database"}, "ground_state": {"method": "r²SCAN", "program": "dft", "energy_above_hull_meV_per_atom": 85, "band_gap_eV": 2.29, "band_gap_with_spin_orbit_eV": 2.27, "magnetic_order": "none"}, "run_times": {"this_property": ["HSE06 single point with band energies, 2 runs (10 atoms): 10 s (30 k-points, bands at 1 k-point) and 15 s (50 k-points, bands at 6 k-points) on 16 vCPUs (AMD EPYC).", "HSE06+SOC single point with band energies (10 atoms, 30 k-points, bands at 1 k-point): 48 s on 16 vCPUs (AMD EPYC).", "Together these used 19 vCPU-minutes."]}}